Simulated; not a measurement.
{"formula": "TaPd5Al", "space_group": "P4/mmm", "property": "Bader charges", "method": {"name": "r²SCAN, with Bader's analysis of the density", "program": "our DFT code", "known_error": "In our tests on over 100 crystals, our DFT code's and VASP's mean charges of an element differed by 0.01 e in the median, and by about 0.3 e at most, in perchlorates, where our DFT code's match a calculation with all the electrons."}, "notes": ["Sites are numbered by element in the order of the structure's list, and are given only where an element's atoms differ by 0.05 e or more.", "A Bader charge is not an oxidation state: in a salt it's usually smaller, and in an alloy it also counts how the atoms share the space.", "Our own script averages the atoms' charges, and gives any maximum of the density on a bond between two like atoms of a non-metal or metalloid to those atoms.", "Electrons between the atoms, as in an electride, count as an atom's unless the density has a maximum there.", "The values leave out spin–orbit coupling."], "values": {"mean_charges_e": {"Ta": 1.61, "Pd": -0.72, "Al": 1.97}, "charges_of_unlike_sites_e": {"Pd1": -0.47, "Pd2": -0.78}, "mean_basin_volumes_Å3": {"Ta": 13.1, "Pd": 18.0, "Al": 5.7}}, "structure": {"cell": {"a": 3.981, "c": 6.855}, "sites": [["Ta", "1a", 0, 0, 0], ["Pd", "1c", 0.5, 0.5, 0], ["Pd", "4i", 0, 0.5, 0.2785], ["Al", "1d", 0.5, 0.5, 0.5]], "relaxed_in": "r²SCAN", "starting_structure": "a calculated one from the Alexandria database"}, "ground_state": {"method": "r²SCAN", "program": "our DFT code", "energy_above_hull_meV_per_atom": 52, "magnetic_order": "none"}, "run_times": {"this_property": ["Our DFT code, r²SCAN single point with Bader charges (7 atoms, 810 k-points): 22 s on 4 vCPUs (AMD EPYC)."]}}